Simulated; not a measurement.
{"formula": "K2AlH4F", "space_group": "P4/mmm", "property": "orbital make-up of the electronic states", "method": {"name": "r²SCAN, with Löwdin's projections of the states", "program": "our DFT code", "known_error": "In our tests on 61 crystals, our DFT code and VASP agreed within 0.05 eV on a centre and 1 point on a share nine times in ten, but another choice of orbitals often changes a share by 10 to 60% of itself, and typically moves a centre by 0.1 eV, or by 0.3 for an early metal's d and 0.7 for a metal's p."}, "notes": ["Our DFT code projects the states on free atoms' orbitals, made orthogonal by Löwdin's method, and our own script averages over energy, so counts and shares are approximate.", "A shell's centre is the mean energy of the middle 80% of its filled states, over all its element's atoms, and its marks are the means around their 10% and 90% points. Its count includes its share of the bonds, so a formally empty shell has one too.", "What a shell has below the lowest energy that is counted, as in the 2s bands of N, O and F, is left out, so its count can be short.", "Energies are from the valence-band top, and states are counted down to −12 eV, or −17 for K 3p. A shell may have gaps between its marks, so its centre is a mean and needn't be a level. Weight in a distant band can pull a mark far out, and the centre too.", "The shares of the highest filled and the lowest empty state are means over any states that are degenerate with them. Those within 0.3 eV can differ, since a flatter band nearby can outweigh that state.", "The remaining notes are on the crystal's structure and ground state.", "The gap in r²SCAN is typically 20 to 30% too narrow, by our tests."], "caution": "Some of these results are doubtful; see the notes after them.", "values": {"filled_shells": {"K 3p": {"electrons_per_atom": 6.0, "centre_eV": -13.63, "lower_mark_eV": -13.7, "upper_mark_eV": -13.5}, "Al 3p": {"electrons_per_atom": 1.6, "centre_eV": -3.1, "lower_mark_eV": -6.7, "upper_mark_eV": -2.1}, "H 1s": {"electrons_per_atom": 1.4, "centre_eV": -2.16, "lower_mark_eV": -4.6, "upper_mark_eV": -0.6}, "F 2p": {"electrons_per_atom": 5.7, "centre_eV": -6.61, "lower_mark_eV": -8.6, "upper_mark_eV": -4.5}}, "shares_within_0.3_eV_of_the_valence_band_top_percent": {"H 1s": 97, "the rest": 3}, "shares_within_0.3_eV_of_the_conduction_band_bottom_percent": {"Al 3p": 1, "the rest": 99}, "shares_of_the_highest_filled_state_percent": {"H 1s": 98, "the rest": 2}, "shares_of_the_lowest_empty_state_percent": {"the rest": 100}}, "structure": {"cell": {"a": 5.795, "c": 3.79}, "sites": [["K", "2e", 0, 0.5, 0.5], ["Al", "1a", 0, 0, 0], ["H", "4j", 0.211, 0.211, 0], ["F", "1b", 0, 0, 0.5]], "relaxed_in": "r²SCAN", "starting_structure": "a calculated one, made by putting other elements into a structure from the Materials Project or the Crystallography Open Database and relaxing it with the learned potential PET-OMat"}, "ground_state": {"method": "r²SCAN", "program": "our DFT code", "energy_above_hull_meV_per_atom": 38, "magnetic_order": "none"}, "notes_on_the_results": {"notes": ["The highest energy at which K 3p holds most of the states is −13.43 eV, and the next band begins 4.45 eV above that.", "The rest of the states lies in shells that aren't named, such as most elements' outer s, or in no orbital, as between the atoms. At the conduction-band bottom it is so large that the named shells are a poor description. Most metals' empty p shells aren't projected on, so their neighbours' counts and shares take in part of that weight."]}, "run_times": {"this_property": ["Our DFT code, r²SCAN single point with density of states (8 atoms, 175 k-points, 1,500-point k-mesh for the density of states): 6 s on 16 vCPUs (Intel Xeon)."]}}